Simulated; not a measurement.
{"formula": "KMnVBr6", "space_group": "C2/c", "property": "refractive index and optical absorption", "method": {"name": "r²SCAN+U+rVV10 by independent particles, moved to HSE06's gap, without excitons, local fields, phonons or spin–orbit coupling", "program": "dft", "known_error": "We have no test on magnets, and in our tests on 54 other crystals with direct gaps over 1.2 eV, it missed the refractive index measured below the gap by 3% on average."}, "notes": ["In a magnet one shift for all transitions is crude, and those within an ion's own shell, which colour many such crystals, are missing.", "HSE06 can hold up moments and open a false gap in a compound that is really a metal, as many with one d electron or a mixed valence are.", "The onsets share the error of HSE06's gap. In our tests on 44 magnetic insulators of 3d metals, HSE06 missed the measured gap, mostly an edge of absorption, by 0.7 eV on average, and was usually too wide.", "Coordinates of k are in the reciprocal axes of the conventional cell.", "The remaining notes are on the crystal's structure and ground state.", "In our tests on five chlorides and bromides, the gap in r²SCAN with a U was up to 1.5 eV too narrow.", "r²SCAN+U+rVV10 can choose the wrong magnetic order, or give one to a crystal that really has none.", "With a U, an order of the d orbitals can distort a crystal far more than it really does."], "caution": "The crystal's structure or ground state is in some doubt; see the notes after the results.", "values": {"refractive_index_at_long_wavelengths": 1.87, "electronic_permittivity": 3.51, "refractive_index_at_589_nm": 1.96, "refractive_index_at_589_nm_by_polarisation": {"at 13° from c": 1.91, "along b": 1.98, "at 14° from a": 2.0}, "birefringence_at_long_wavelengths": 0.042, "birefringence_at_589_nm": 0.088, "abbe_number": null, "onset_of_direct_absorption_at_1_per_μm_eV": 2.37, "onset_above_band_gap_eV": 0.13, "onset_of_direct_absorption_at_10_per_μm_eV": 4.48, "direct_absorption_at_589_nm_per_μm": 0, "efficiency_of_an_ideal_solar_cell_0.5_μm_thick_by_direct_absorption_percent": 12.8}, "structure": {"cell": {"a": 6.787, "b": 11.765, "c": 13.936, "beta": 90.49}, "sites": [["K", "4a", 0, 0, 0], ["Mn", "4e", 0, 0.3333, 0.25], ["V", "4e", 0, 0.668, 0.25], ["Br", "8f", 0.1247, 0.4931, 0.8586], ["Br", "8f", 0.1752, 0.1891, 0.8576], ["Br", "8f", 0.1948, 0.181, 0.3569]], "relaxed_in": "r²SCAN+U+rVV10 (U = 1.7 eV on Mn and 1 eV on V)", "starting_structure": "a calculated one from the Alexandria database"}, "ground_state": {"method": "r²SCAN+U+rVV10", "program": "dft", "energy_above_hull_meV_per_atom": 30, "magnetic_order": "ferromagnetic", "kind_of_order_is_decided_in_this_method": false}, "notes_on_the_results": {"notes": ["Every transition is moved up by 1.12 eV, which makes the least direct gap 2.34 eV, as in HSE06. The band gap in HSE06 is 2.24 eV, and without phonons nothing is absorbed between the two.", "The transition across r²SCAN+U+rVV10's least direct gap, at a point near k = (0.07, 1, 0.33), is weak: its Kane energy 2|p|²/m is 0.01 eV, as a mean over polarisations. Several states lie at each end, and the Kane energy is summed over those at one end. The first transition at that point whose mean Kane energy is 1 eV or more lies 2.96 eV higher.", "The polarisations' onsets lie close together: their spread, from where one reaches 1 per μm to where all do, is 0.07 eV.", "Up to 9 eV, the mean ε₂, smoothed by 0.1 eV, has 5 peaks, of which the lowest in energy and the most prominent are 0.44 at 2.7 eV, 0.66 at 3.3 eV, 3.2 at 6.1 eV and 3.1 at 7.9 eV.", "The mean index rises by 0.0462 from 656 to 486 nm, for an Abbe number of 20.9, which doesn't count, since the crystal absorbs at or near those wavelengths.", "Sunlight (AM1.5G) offers 9.9 mA/cm² above the band gap of 2.24 eV, of which a film 500 nm thick on a mirror, with no reflection at its front, absorbs 7.2 by direct transitions. With only the radiative loss of a perfect absorber with that gap, a film's efficiency would be 12.8%.", "The remaining notes are on the crystal's structure and ground state.", "The crystal's relaxation began in space group P-31c with 18 atoms in the primitive cell, and didn't keep that symmetry.", "The magnetic order is undecided, since the lowest states are too close to rank with confidence."]}, "run_times": {"this_property": ["HSE06 single point with band energies (18 atoms, 18 k-points, bands at 6 k-points, spin-polarised): 2.8 min on 16 vCPUs (Intel Xeon).", "r²SCAN+U+rVV10 single point with independent-particle optics (18 atoms, 75 k-points, 203 bands, k·p interpolation between the k-points, spin-polarised): 2.3 min on 16 vCPUs (Intel Xeon).", "r²SCAN+U+rVV10 single point with independent-particle optics (18 atoms, 75 k-points, 1 k-point for the optics, 49 empty bands, spin-polarised): 1.9 min on 16 vCPUs (Intel Xeon).", "Together these used 1.9 vCPU-hours."]}}